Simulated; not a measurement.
{"formula": "BiOCl", "space_group": "P4/nmm", "property": "point defect", "of": {"defect": "O on Cl's site"}, "method": {"name": "DD-RSH-CAM supercell at one k-point, with the atoms held where r²SCAN+rVV10 left them after a search in PBEsol, and corrected for its size", "program": "VASP 6.6.1, with our DFT code for the band gap and the permittivities, and pydefect 0.10.1 for the correction"}, "notes": ["Charges from +3 to −1 were calculated, in a supercell of 48 atoms whose images lie 10.7 Å apart. There, at one mean-value k-point, away from Γ, VASP relaxed 20 defect structures with PBEsol, and then, with r²SCAN+rVV10, the best at each charge that the defect held. A relaxation stops, often at its first step in the second functional, once it is predicted to gain under 4 meV more in the first or 8 meV in the second, and that gain is counted. One that runs out of steps may have up to 50 meV left. The size correction (after Kumagai and Oba) uses a static permittivity of 12 to 59 by axis.", "In our tests on nine oxides of Zn, Cd or main-group metals, DD-RSH-CAM's gap was always wider than the measured one, by 0.7 eV on average. So this gap may be too wide, and levels may lie nearer one edge or both than is given.", "The remaining notes are on the crystal's structure and ground state.", "Without spin–orbit coupling, a wide gap in r²SCAN+rVV10 of an oxide of Bi is typically within about 10% of the measured edge of absorption.", "With spin–orbit coupling a gap in r²SCAN+rVV10 is usually too narrow, so it needn't be nearer the real one than the gap without."], "caution": "Some of these results are doubtful; see the notes after them.", "values": {"host_band_gap_eV": 4.06, "stable_charges": [3, 2, 1, 0, -1], "transition_levels": [{"charges": "+3/+2", "above_valence_band_eV": 0.2, "below_conduction_band_eV": 3.86}, {"charges": "+2/+1", "above_valence_band_eV": 0.84, "below_conduction_band_eV": 3.22}, {"charges": "+1/0", "above_valence_band_eV": 1.39, "below_conduction_band_eV": 2.67}, {"charges": "0/-1", "above_valence_band_eV": 1.71, "below_conduction_band_eV": 2.35}]}, "structure": {"origin_choice": 2, "cell": {"a": 3.887, "c": 7.377}, "sites": [["Bi", "2c", 0.25, 0.25, 0.17], ["O", "2a", 0.75, 0.25, 0], ["Cl", "2c", 0.25, 0.25, 0.6492]], "relaxed_in": "r²SCAN+rVV10", "starting_structure": "a measured one from the Crystallography Open Database"}, "ground_state": {"method": "r²SCAN+rVV10", "program": "our DFT code", "energy_above_hull_meV_per_atom": 0, "magnetic_order": "none"}, "notes_on_the_results": {"notes": ["VASP then ran DD-RSH-CAM on five of the defect's structures and on the perfect cell, with the atoms held. Those are the states that were stable in r²SCAN or might become so, and the hybrid hasn't tested any other charge. The valence-band top is the perfect cell's highest level, moved by r²SCAN's step from its k-point to the true top, and the gap of 4.1 eV is DD-RSH-CAM's by our DFT code. These values leave out spin–orbit coupling, which narrows the ground state's gap by 0.33 eV. DD-RSH-CAM's share of exact exchange falls from 100% at short range to 18% at long range, which is the inverse of the crystal's electronic permittivity, and is half way between at 0.4 Å.", "As the Fermi level rises through the gap, the defect's charge goes from +3 to +2, then +1, then 0, then −1. (+3/+2) lies 0.20 eV above the valence-band top and 3.86 eV below the conduction-band bottom. (+2/+1) lies 0.84 eV above the valence-band top and 3.22 eV below the conduction-band bottom. (+1/0) lies 1.39 eV above the valence-band top and 2.67 eV below the conduction-band bottom. (0/−1) lies 1.71 eV above the valence-band top and 2.35 eV below the conduction-band bottom.", "Counting from the valence-band top, the study from r²SCAN+rVV10's energies, in HSE06's gap of 3.6 eV, has (+3/+2) at 0.21 eV; (+2/+1) at 0.66 eV; (+1/0) at 0.79 eV; (0/−1) at 1.06 eV. That puts (+3/+2) 3.37 eV, (+2/+1) 2.92 eV, (+1/0) 2.79 eV and (0/−1) 2.52 eV below HSE06's conduction-band bottom.", "At a charge of −1, it has 4 Bi at 2.17 to 3.21 Å, 4 O at 2.65 to 3.18 Å and 2 Cl at 3.60 Å, where Cl had 5 Bi at 3.05 to 3.54 Å, 4 O at 3.24 Å and 4 Cl at 3.52 Å (of which 1 Bi is now 4.09 Å away and 2 Cl are now 4.01 Å away), and lies 0.7 Å off the site. At a charge of 0, with one unpaired electron and 86% of the atoms' spin on one O, it has 4 Bi at 2.46 to 3.12 Å, 4 O at 2.53 to 3.04 Å and 2 Cl at 3.70 Å, where Cl had 5 Bi at 3.05 to 3.54 Å, 4 O at 3.24 Å and 4 Cl at 3.52 Å (of which 1 Bi is now 4.24 Å away and 2 Cl are now 4.06 Å away), and lies 0.7 Å off the site. At a charge of +1, it has 3 Cl at 1.65 to 3.37 Å, 2 Bi at 2.39 Å and 1 O at 2.47 Å, where Cl had 5 Bi at 3.05 to 3.54 Å, 4 O at 3.24 Å and 4 Cl at 3.52 Å (of which 3 Bi are now 4.97 to 5.40 Å away, 3 O are now 4.17 to 5.31 Å away and 2 Cl are now 5.83 Å away), and lies 3.0 Å off the site. At a charge of +2, with one unpaired electron and 46% of the atoms' spin on one O, it has 3 Cl at 1.61 to 3.34 Å, 2 Bi at 2.46 to 2.51 Å and 1 O at 2.52 Å, where Cl had 5 Bi at 3.05 to 3.54 Å, 4 O at 3.24 Å and 4 Cl at 3.52 Å (of which 3 Bi are now 4.88 to 5.41 Å away, 3 O are now 4.18 to 5.31 Å away and 2 Cl are now 5.78 to 5.81 Å away), and lies 3.0 Å off the site. At a charge of +3, it has 3 Cl at 1.62 to 3.35 Å, 2 Bi at 2.32 to 2.58 Å and 1 O at 2.49 Å, where Cl had 5 Bi at 3.05 to 3.54 Å, 4 O at 3.24 Å and 4 Cl at 3.52 Å (of which 3 Bi are now 4.71 to 5.29 Å away, 3 O are now 3.93 to 5.12 Å away and 2 Cl are now 5.51 to 5.68 Å away), and lies 2.7 Å off the site.", "At a charge of +2, DD-RSH-CAM leaves a force of 2.1 eV/Å, net of any in the perfect cell, on an atom, so that state might gain up to some tenths of an eV by relaxing.", "That near the valence-band top, and at so high a charge, (+3/+2) may not lie in the gap at all, given the error of the correction for the cell's size.", "At a charge of +1, +2 and +3 it has moved so far that it is really an interstitial beside a vacancy. Only the nearest neighbours are listed, so longer bonds may be left out."], "on_the_method": {"known_error": "This sort of defect wasn't checked systematically, but donors' levels deeper than 0.1 eV were 0.4 eV from measured ones on average, and anion vacancies' 0.2 eV."}}, "run_times": {"this_property": ["Our DFT code, r²SCAN DFPT permittivity and Born charges with their ground state (6 atoms, 72 k-points, further k-points of its own for the field's response): 16 s on 4 vCPUs (AMD EPYC).", "Our DFT code, RPA@r²SCAN dielectric matrix at one q-point with its ground state (6 atoms, 4 k-points, 1,000 empty bands, 150 eV screening cutoff): 12 s on 16 vCPUs (Intel Xeon).", "Our DFT code, DD-RSH-CAM single point (6 atoms, 72 k-points): 33 s on 16 vCPUs (Intel Xeon).", "Our DFT code, DD-RSH-CAM's screened stand-in single point with band energies (6 atoms, 72 k-points, bands at 3 k-points): 30 s on 16 vCPUs (Intel Xeon).", "Our DFT code, r²SCAN single point, 2 runs (6 atoms): 3 s (72 k-points) and 6 s (384 k-points) on 4 vCPUs (AMD EPYC).", "Our DFT code, r²SCAN single point with band energies, 4 runs (6 atoms, 72 k-points): from 4 s (bands at 10 k-points) to 7 s (bands at 51 k-points) on 4 vCPUs (AMD EPYC), summing to 22 s.", "Our DFT code, HSE06 single point with band energies (6 atoms, 75 k-points, bands at 4 k-points): 16 s on 16 vCPUs (AMD EPYC).", "Our DFT code, r²SCAN single point with band energies (6 atoms, 216 k-points, bands at 4 k-points): 6 s on 4 vCPUs (AMD EPYC).", "Our DFT code, r²SCAN DFPT Γ-point phonons, permittivity and Born charges with their ground state (6 atoms, 72 k-points, further k-points of its own for the field's response): 26 s on 4 vCPUs (AMD EPYC).", "Our DFT code, r²SCAN DFPT Γ-point phonons with their ground state (6 atoms, 300 k-points): 18 s on 16 vCPUs (AMD EPYC).", "pydefect, finite-size charge corrections, 25 runs: 2 to 4 s each on 4 vCPUs (AMD EPYC), summing to 63 s.", "Its runs, timed or not, include those on the perfect crystal, and the semilocal search for the defect's structures."]}}